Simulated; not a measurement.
{"material": "amorphous SiO₂/largely crystalline HfO₂ with an oxide layer of 50% Li and 50% P", "family": "dipole layers between amorphous silica and largely crystalline hafnia", "design": {"dopant": "Li", "codopant": "P", "share": 50}, "added_cations_1e14_per_cm2": {"Li": 3.63, "P": 3.63}, "method": "Learned potentials made this structure. NEP89 quenched the two films, and PET-MAD relaxed them, and then, with every mass set to 25 u, melted the middle of the stack at 5000 K, held it at 3200 K for 4.5 ps, cooled it to 1400 K in 9 ps and then to 100 K, and relaxed it. r²SCAN at 500 eV (PAW, Γ point, dipole correction) then relaxed it for up to 12 steps, towards 0.12 eV/Å. Atoms tagged 0 stayed where the potentials put them, and those tagged 2 moved as one body. The undoped stacks' and crystalline oxides' values were calculated beforehand in the DFT code, with the same PAW files. A threshold shift is the vacuum step of a blank, which is the same stack with a layer of HfO₂, less this stack's. In trials with P alone, no chain of bonds joined the silica to the hafnia in 3 of 16 cells. The shift of such a cell is that of two separate faces with the oxide between them, and not of a bonded gate stack.", "check_against_measurements": "This method missed its check: for six elements, differences between mean shifts were 0.32 V off, where 0.25 was allowed and predicting no change gives 0.44. That supports a large change's direction, and not its size. The other quantities are unchecked. No measured shift was compared for Li. No measured shift was compared for P.", "limits": "There is no silicon channel, gate metal or fixed charge, and the layer was put at the interface by hand. The potentials have no explicit long-range electrostatics. PET-MAD's energies favour large dipoles more than r²SCAN's do, so it probably exaggerates differences between layers. The slab's free faces can set its gap. The melt's height is fixed by an assumed volume for each oxide, which the added thickness mostly repeats.", "note": "This is one small glass. Its step scatters from glass to glass by 0.6 to 1.2 V, depending on the layer, so only the mean of many is a prediction. A state's shares are as the DFT code divides it among the atoms, and another division would give other shares.", "zero_of_the_shifts": "The blank only adds HfO₂ to HfO₂, which should shift nothing, yet its vacuum step lies 0.26 ± 0.05 V from that of the stack with no layer, for an unknown cause. So the zero of these shifts is unsure by about that much, and those from the blank were mostly more negative than the measured ones.", "threshold_shift_of_all_cells_V": {"mean": -0.717, "standard_error": 0.1, "cells": 127, "mean_from_the_stack_with_no_layer": -0.445}, "r2SCAN": {"vacuum_step_hafnia_less_silica_eV": -2.3, "slab_gap_eV": 2.933, "highest_filled_state_shares": {"O": 0.93, "Si": 0.05, "Hf": 0.0, "Li": 0.02, "P": 0.0}, "lowest_empty_state_shares": {"O": 0.39, "Si": 0.0, "Hf": 0.6, "Li": 0.0, "P": 0.0}, "threshold_shift_V": 0.839, "largest_force_left_eV_per_angstrom": 0.091, "dopants": {"Li": {"effective_coordination_number": 2.67, "oxygen_bond_angstrom": 1.894, "share_of_its_oxygens_on_Si": 0.36, "share_of_its_oxygens_on_Hf": 0.36}, "P": {"effective_coordination_number": 3.91, "oxygen_bond_angstrom": 1.537, "share_of_its_oxygens_on_Si": 0.07, "share_of_its_oxygens_on_Hf": 0.67}}, "Si_O_Si_bridges": 46, "oxygens_on_one_Si": 4, "O_O_bonds": 0}, "structure_from_the_learned_potentials": {"cell_angstrom": [10.5, 10.5, 29.0], "elements": "O Si O O O O O O O O O O O Si Si Si O O Si Si O O O O Si Si O Si Si O Si O Si O O O O Si O Si Si O O O Si O O O O O Si O O O O O O O Si O Si O Si O O Si Si Si Si O O O Hf O O Hf Hf O O O O O O O O O O O O Hf O O O Hf O Hf O O O O O O Hf O Hf O O Hf Hf Hf O O Hf O O O Hf Hf O O O O Hf O Hf Hf O Hf O Hf O Hf O O Hf Hf O O O Hf O O O Hf Li O Li O O O P O P O O Li O P O Li P O O O", "tags": "01100111000100001100110111110001100100111000001010010110000111100011001111121122222111212221111211212221112211212222112211212122112221122211121211111111111111111111", "positions_angstrom": [[9.02, 7.674, 6.111], [8.604, 8.687, 12.277], [3.217, 6.448, 10.546], [6.569, 7.898, 8.721], [5.704, 0.952, 7.762], [9.361, 2.517, 12.17], [5.316, 10.077, 15.293], [2.599, 1.94, 9.454], [7.184, 9.766, 6.173], [5.627, 4.313, 5.545], [6.888, 3.154, 7.429], [1.253, 3.145, 11.348], [9.786, 10.264, 6.07], [10.114, 6.482, 6.449], [3.222, 9.884, 6.391], [6.782, 3.162, 5.801], [9.089, 10.307, 12.366], [1.802, 6.705, 13.07], [4.653, 4.762, 6.81], [9.652, 3.538, 6.085], [5.699, 5.809, 10.388], [0.674, 6.631, 10.624], [3.261, 10.345, 7.943], [7.019, 10.373, 9.834], [4.325, 5.469, 11.154], [1.898, 6.174, 9.69], [2.263, 10.024, 10.373], [0.405, 6.574, 12.249], [9.175, 4.836, 8.707], [6.327, 1.685, 5.311], [5.993, 0.391, 6.238], [4.745, 0.109, 11.041], [3.324, 10.083, 11.693], [0.166, 2.249, 5.944], [3.303, 5.57, 6.386], [10.284, 5.065, 12.501], [5.41, 5.811, 7.776], [2.508, 6.942, 6.803], [3.536, 8.589, 12.378], [6.097, 0.896, 10.681], [7.663, 8.963, 9.395], [2.224, 7.022, 8.395], [3.272, 8.268, 6.31], [9.987, 6.098, 8.041], [8.67, 9.215, 6.601], [1.891, 0.118, 5.77], [8.398, 8.334, 10.671], [4.352, 3.371, 7.647], [5.815, 2.3, 9.833], [10.084, 5.055, 5.638], [0.534, 0.724, 6.473], [9.656, 4.212, 10.116], [1.067, 7.062, 6.091], [2.892, 0.596, 12.825], [6.957, 1.373, 11.991], [8.748, 9.251, 8.223], [8.274, 3.358, 5.229], [9.363, 3.619, 7.668], [5.638, 2.512, 8.235], [3.745, 3.928, 10.961], [8.438, 1.254, 12.635], [4.402, 5.998, 12.68], [10.224, 3.745, 11.551], [4.597, 10.316, 5.671], [0.81, 0.624, 8.102], [6.348, 6.304, 8.976], [2.397, 3.358, 10.182], [3.352, 7.184, 13.21], [2.168, 0.381, 8.992], [7.698, 5.417, 8.971], [7.328, 8.438, 13.13], [1.864, 4.587, 9.257], [0.077, 7.622, 18.17], [8.909, 6.384, 17.859], [8.882, 8.892, 18.126], [1.946, 0.876, 23.338], [1.787, 10.333, 19.652], [0.098, 6.289, 19.764], [3.695, 7.275, 23.77], [3.695, 10.082, 23.71], [7.194, 10.084, 23.718], [7.197, 2.025, 23.769], [3.696, 4.832, 23.716], [7.432, 0.941, 19.467], [7.2, 3.74, 20.137], [3.707, 6.362, 20.095], [8.936, 4.879, 21.762], [1.753, 10.436, 15.532], [8.944, 7.6, 21.954], [8.945, 0.878, 23.34], [5.444, 10.127, 21.757], [7.779, 10.216, 15.915], [3.675, 9.556, 19.916], [5.554, 10.236, 19.593], [0.22, 8.934, 20.089], [1.946, 6.127, 23.343], [1.987, 6.762, 18.098], [5.241, 6.684, 17.859], [8.934, 10.128, 21.756], [8.921, 3.495, 18.199], [7.193, 4.834, 23.724], [5.444, 4.878, 21.761], [5.447, 0.877, 23.342], [5.47, 3.981, 18.115], [5.313, 5.33, 19.684], [5.131, 1.469, 18.726], [3.695, 2.023, 23.768], [0.196, 3.463, 22.242], [0.356, 2.684, 18.285], [1.986, 5.431, 19.738], [1.943, 4.874, 21.76], [1.967, 4.012, 18.363], [3.697, 8.712, 22.239], [1.946, 2.348, 21.951], [5.446, 7.6, 21.957], [1.943, 10.123, 21.755], [3.543, 6.803, 16.699], [8.933, 5.034, 19.595], [0.193, 10.082, 23.708], [0.196, 7.275, 23.768], [2.226, 1.486, 18.678], [10.403, 1.002, 19.428], [0.196, 8.712, 22.238], [1.007, 3.094, 16.293], [7.196, 3.468, 22.245], [8.952, 10.16, 19.663], [7.197, 7.276, 23.771], [3.696, 3.464, 22.242], [0.135, 3.733, 20.09], [6.983, 2.639, 18.441], [0.197, 2.023, 23.767], [8.944, 6.129, 23.345], [5.448, 2.35, 21.956], [7.164, 6.238, 19.691], [7.22, 7.566, 18.15], [5.446, 6.128, 23.346], [8.946, 2.352, 21.954], [0.194, 4.833, 23.713], [7.098, 8.882, 20.036], [3.7, 2.829, 18.302], [3.791, 3.768, 20.141], [1.945, 7.597, 21.953], [2.232, 3.34, 14.181], [7.195, 8.717, 22.242], [2.482, 2.344, 12.751], [9.913, 7.76, 12.667], [6.119, 7.616, 14.093], [3.877, 7.297, 14.741], [8.363, 1.52, 14.291], [3.179, 8.802, 16.754], [8.271, 1.214, 15.803], [1.151, 9.564, 17.884], [1.737, 9.249, 16.44], [6.107, 9.528, 17.704], [3.484, 2.746, 16.298], [3.549, 0.151, 14.568], [7.206, 2.076, 16.458], [6.365, 9.485, 16.134], [6.745, 8.0, 16.022], [0.677, 1.448, 15.288], [2.353, 3.605, 15.639], [9.612, 1.297, 16.486], [2.716, 5.07, 15.989], [0.811, 8.056, 16.129]]}, "structure_after_r2SCAN": {"cell_angstrom": [10.5, 10.5, 29.0], "elements": "O Si O O O O O O O O O O O Si Si Si O O Si Si O O O O Si Si O Si Si O Si O Si O O O O Si O Si Si O O O Si O O O O O Si O O O O O O O Si O Si O Si O O Si Si Si Si O O O Hf O O Hf Hf O O O O O O O O O O O O Hf O O O Hf O Hf O O O O O O Hf O Hf O O Hf Hf Hf O O Hf O O O Hf Hf O O O O Hf O Hf Hf O Hf O Hf O Hf O O Hf Hf O O O Hf O O O Hf Li O Li O O O P O P O O Li O P O Li P O O O", "tags": "01100111000100001100110111110001100100111000001010010110000111100011001111121122222111212221111211212221112211212222112211212122112221122211121211111111111111111111", "positions_angstrom": [[9.02, 7.674, 6.111], [8.551, 8.709, 12.29], [3.17, 6.431, 10.562], [6.569, 7.898, 8.721], [5.704, 0.952, 7.762], [9.328, 2.523, 12.182], [4.665, 10.277, 15.024], [2.601, 1.928, 9.476], [7.184, 9.766, 6.173], [5.627, 4.313, 5.545], [6.888, 3.154, 7.429], [1.207, 3.155, 11.321], [9.786, 10.264, 6.07], [10.114, 6.482, 6.449], [3.222, 9.884, 6.391], [6.782, 3.162, 5.801], [8.983, 10.343, 12.453], [1.738, 6.711, 12.984], [4.653, 4.762, 6.81], [9.652, 3.538, 6.085], [5.678, 5.821, 10.382], [0.621, 6.638, 10.57], [3.261, 10.345, 7.943], [6.946, 10.366, 9.843], [4.307, 5.464, 11.135], [1.868, 6.164, 9.671], [2.224, 9.985, 10.337], [0.327, 6.598, 12.185], [9.175, 4.836, 8.707], [6.327, 1.685, 5.311], [5.993, 0.391, 6.238], [4.661, 0.178, 11.081], [3.238, 10.097, 11.669], [0.166, 2.249, 5.944], [3.303, 5.57, 6.386], [10.181, 5.11, 12.452], [5.41, 5.811, 7.776], [2.508, 6.942, 6.803], [3.502, 8.597, 12.314], [6.03, 0.905, 10.676], [7.644, 8.98, 9.388], [2.224, 7.022, 8.395], [3.272, 8.268, 6.31], [9.987, 6.098, 8.041], [8.67, 9.215, 6.601], [1.891, 0.118, 5.77], [8.385, 8.391, 10.678], [4.352, 3.371, 7.647], [5.786, 2.308, 9.831], [10.084, 5.055, 5.638], [0.534, 0.724, 6.473], [9.625, 4.184, 10.107], [1.067, 7.062, 6.091], [2.651, 0.547, 12.778], [6.88, 1.407, 11.988], [8.748, 9.251, 8.223], [8.274, 3.358, 5.229], [9.363, 3.619, 7.668], [5.638, 2.512, 8.235], [3.729, 3.928, 10.954], [8.347, 1.302, 12.631], [4.373, 6.011, 12.663], [10.187, 3.758, 11.549], [4.597, 10.316, 5.671], [0.81, 0.624, 8.102], [6.348, 6.304, 8.976], [2.38, 3.352, 10.184], [3.282, 7.193, 13.104], [2.168, 0.381, 8.992], [7.698, 5.417, 8.971], [7.276, 8.388, 13.121], [1.853, 4.577, 9.247], [-0.74, 7.974, 17.967], [8.094, 6.729, 17.68], [8.09, 9.253, 17.942], [1.136, 1.277, 23.086], [1.001, 10.658, 19.369], [-0.704, 6.649, 19.56], [2.885, 7.676, 23.518], [2.885, 10.483, 23.458], [6.384, 10.485, 23.466], [6.387, 2.426, 23.516], [2.885, 5.234, 23.464], [6.65, 1.326, 19.17], [6.372, 4.091, 19.87], [2.884, 6.718, 19.828], [8.125, 5.28, 21.51], [0.645, 10.745, 15.198], [8.134, 8.002, 21.702], [8.134, 1.28, 23.088], [4.634, 10.528, 21.505], [7.096, 10.526, 15.705], [2.902, 9.912, 19.668], [4.77, 10.613, 19.333], [-0.57, 9.295, 19.83], [1.136, 6.528, 23.09], [1.162, 7.1, 17.795], [4.442, 7.06, 17.663], [8.124, 10.529, 21.504], [8.117, 3.874, 17.966], [6.383, 5.236, 23.472], [4.634, 5.28, 21.509], [4.636, 1.279, 23.09], [4.658, 4.346, 17.836], [4.505, 5.695, 19.428], [4.35, 1.824, 18.446], [2.885, 2.424, 23.516], [-0.614, 3.865, 21.99], [-0.454, 3.001, 18.071], [1.166, 5.792, 19.47], [1.133, 5.276, 21.508], [1.167, 4.351, 18.121], [2.887, 9.114, 21.987], [1.136, 2.75, 21.699], [4.635, 8.001, 21.705], [1.133, 10.525, 21.503], [2.792, 7.038, 16.418], [8.128, 5.398, 19.355], [-0.617, 10.484, 23.456], [-0.614, 7.676, 23.516], [1.44, 1.816, 18.415], [9.676, 1.354, 19.298], [-0.614, 9.113, 21.986], [0.156, 3.422, 16.077], [6.385, 3.87, 21.993], [8.169, 10.565, 19.418], [6.387, 7.678, 23.519], [2.886, 3.865, 21.99], [-0.67, 4.102, 19.853], [6.19, 3.023, 18.147], [-0.613, 2.425, 23.515], [8.134, 6.53, 23.093], [4.638, 2.752, 21.704], [6.352, 6.601, 19.514], [6.438, 7.926, 17.982], [4.636, 6.529, 23.094], [8.135, 2.753, 21.702], [-0.616, 5.234, 23.461], [6.302, 9.277, 19.813], [2.896, 3.174, 18.077], [2.996, 4.132, 19.896], [1.135, 7.999, 21.701], [1.391, 3.457, 13.984], [6.385, 9.119, 21.99], [2.112, 2.253, 12.835], [9.889, 7.81, 12.644], [6.077, 7.513, 14.04], [3.704, 7.299, 14.67], [8.231, 1.701, 14.292], [2.11, 8.909, 15.911], [7.685, 1.477, 15.733], [0.519, 9.812, 17.595], [0.684, 9.514, 16.031], [5.343, 9.859, 17.454], [2.661, 3.094, 16.096], [2.83, -0.088, 14.507], [6.565, 2.413, 16.15], [5.705, 9.754, 15.907], [6.165, 8.294, 15.867], [-0.191, 1.889, 14.945], [1.509, 3.884, 15.408], [8.864, 1.53, 16.681], [1.853, 5.375, 15.668], [-0.395, 8.437, 15.902]]}, "run_times": ["melt and quench of 2 cells with the learned potential PET-MAD, 64 runs (164 atoms): 2,331 to 5,961 s each on 4 vCPUs (AMD EPYC, Intel Xeon).", "r²SCAN relaxation, 128 runs (164 atoms): 110 to 1,378 s each on 16 vCPUs (AMD EPYC, Intel Xeon).", "HSE06 single point, 4 runs (164 atoms): 411 to 694 s each on 16 vCPUs (AMD EPYC, Intel Xeon)."]}